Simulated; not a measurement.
{"formula": "HfNb2Fe9", "space_group": "R-3m", "property": "magnetocrystalline anisotropy and orbital moments", "method": {"name": "r²SCAN with spin–orbit coupling, in the projected form, by second variation, summed by tetrahedra, without the spins' canting", "program": "dft", "known_error": "On 20 ferromagnetic metals in our tests, given their measured structures and orders, it had the measured easy direction for 16 and the anisotropy constant within a factor of two for 10, but another order can reverse its sign. r²SCAN has no unique form for spins that can tilt. On 60 random magnets with small cells, in the DFT code but with smearing, older PAW data and coarser k-meshes, the spin–orbit part in its multicollinear form, which we trust less, differed from the projected form's by a median of 21%, and had the other sign for 6."}, "notes": ["The anisotropy field is 2K/M, the magnetic hardness is √(K/μ₀M²), and the bound on the energy product is for a coercivity as large as that field.", "With so heavy an element, second variation can be a third off a self-consistent result.", "The anisotropy is for 0 K, and includes the dipolar energy. We haven't tested the orbital moments against measurements.", "An element's sites are numbered as they come in the structure.", "The remaining notes are on the crystal's structure and ground state.", "r²SCAN puts the magnetic metals Cr, Fe and Co too low in energy beside many of their compounds, so one that has been made can seem unstable, most of all where that element is among its competing phases.", "r²SCAN can give a metal moments that are too large, or that the real one lacks, and can choose the wrong order."], "values": {"anisotropy_constant_MJ_per_m3": 0.72, "anisotropy_energy_meV_per_magnetic_atom": 0.081, "easy_axis": "c", "direction_is_clear_of_the_k_point_error": true, "anisotropy_field_T": 1.4, "magnetic_hardness_parameter": 0.71, "bound_on_the_energy_product_kJ_per_m3": 353, "spin_magnetisation_T": 1.33, "orbital_moments_μB": {"spins along c": {"Hf": -0.031, "Nb": -0.018, "Fe1": 0.048, "Fe2": 0.052, "Fe3": 0.046}, "spins along a": {"Hf": -0.03, "Nb": -0.022, "Fe1": 0.049, "Fe2": 0.042, "Fe3": 0.046}}}, "structure": {"cell": {"a": 4.878, "c": 23.625}, "sites": [["Hf", "3a", 0, 0, 0], ["Nb", "6c", 0, 0, 0.1426], ["Fe", "3b", 0, 0, 0.5], ["Fe", "6c", 0, 0, 0.333], ["Fe", "18h", 0.1657, 0.8343, 0.2486]], "relaxed_in": "r²SCAN", "starting_structure": "a calculated one from the Alexandria database"}, "ground_state": {"method": "r²SCAN", "program": "dft", "energy_above_hull_meV_per_atom": 41, "magnetic_order": "ferrimagnetic"}, "notes_on_the_results": {"notes": ["Spin–orbit coupling is added to the collinear state by second variation. In r²SCAN the spin moments within atomic spheres are Hf −0.42, Nb −0.70, Fe1 2.35, Fe2 2.61, Fe3 2.48 μB. The magnetic atoms are taken to be those of Fe1, Fe2 and Fe3.", "The easy axis is c. Spins at right angles to it, along a, cost 0.081 meV per magnetic atom more, so K = 0.72 MJ/m³, to within about 0.08 from the k-points and how they are summed.", "In meV per magnetic atom, the energy along a less that along c is made of +0.046 from spin–orbit coupling in second variation with smearing, +0.017 from removing the smearing and +0.017 from the dipolar fields between the atoms (without a sample's shape). Half the change in each element's spin–orbit energy is Hf +0.067, Nb +0.031, Fe −0.055. That splits what two elements cause together equally between them, and would add up to the first part if second order were exact.", "Orbital moments are means over a site's atoms, projected on orthogonalised (Löwdin) atomic orbitals, in second variation, and positive where parallel to the atom's spin.", "The dipolar part is summed over the spin density of the run without spin–orbit coupling. It leaves out each atom's field on itself, taking an atom to be all the points that lie nearest to it. With touching spheres as the atoms, it would be +0.018 meV per magnetic atom, in place of +0.017.", "In its projected form, r²SCAN sees the spin density only along the direction that is being tested, so a tilt of the spins away from that direction has no exchange field. Symmetry lets the spins cant when they lie along some of these directions. The projected form leaves out the energy of that canting, which can exceed the whole anisotropy, and reverse its sign.", "The finest k-mesh has 6,912 points. The directions' energies are summed on it by tetrahedra, which have no smearing but converge more slowly with the k-mesh. The density, the spin and orbital moments and the elements' shares have a Gaussian smearing of 0.1 eV. The PAW data and the cutoff, of 561 eV, are the defaults of the DFT code."]}, "run_times": {"this_property": ["r²SCAN single point (12 atoms, 256 k-points, spin-polarised): 35 s on 4 vCPUs (Intel Xeon).", "NumPy and SciPy, dipolar sum over the spin density: 8 s on 4 vCPUs (Intel Xeon).", "r²SCAN single point with force-theorem magnetic anisotropy, continued from the converged state, 2 runs (12 atoms, 256 k-points, spin-polarised): 6.3 min (2,048-point k-mesh for the non-self-consistent bands) and 16 min (6,912-point k-mesh for the non-self-consistent bands) on 4 vCPUs (Intel Xeon).", "Together these used 92 vCPU-minutes."]}}